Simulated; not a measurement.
{"formula": "Zn2CoTeO6", "space_group": "C2/c", "property": "electric field gradients and quadrupole couplings", "method": {"name": "r²SCAN+U (U = 2.3 eV on Co)", "program": "dft", "known_error": "In our tests on 74 crystals, none a known magnet or with a U, 83 quadrupole couplings lay typically 10% from the measured ones, but small ones can be far off, and in four salts with nearly degenerate d orbitals Fe's Mössbauer splittings were mostly 1.6 to 3 times too large."}, "notes": ["The gradients are for atoms at rest. Vzz is the tensor's principal value of largest size. A coupling is the size of eQVzz/h, for the isotope's tabulated quadrupole moment Q (Stone, IAEA, INDC(NDS)-0833, 2021). A site's number counts its element's sites in the structure's order.", "Spin–orbit coupling is left out, which can move the gradients at and beside Te. In our tests it moved some heavy elements' by next to nothing, and Bi's in Bi₂Se₃ by over half.", "The gradients are those of the magnetic state, whose order, uneven filling of the orbitals or slight distortion can give a site a gradient or an asymmetry that the structure's symmetry forbids. Where it makes a site's atoms differ, the largest is given. An NQR line leaves out the hyperfine field of that order, which would split it.", "The remaining notes are on the crystal's structure and ground state.", "In our tests on oxides, the gap in r²SCAN with a U missed measured ones by 0.5 eV on average, and was about as often too wide as too narrow.", "r²SCAN+U can choose the wrong magnetic order, or give one to a crystal that really has none."], "caution": "Some of these results are doubtful; see the notes after them.", "values": {"sites": {"Zn": {"Vzz_1e21_V_per_m2": -2.54, "asymmetry": 0.84, "isotope": "67Zn", "quadrupole_coupling_size_MHz": 7.5, "highest_NQR_line_MHz": 2.04}, "Co": {"Vzz_1e21_V_per_m2": 9.96, "asymmetry": 0.55, "Vzz_axis": "along a", "isotope": "59Co", "quadrupole_coupling_size_MHz": 101, "highest_NQR_line_MHz": 21.0}, "Te": {"Vzz_1e21_V_per_m2": -6.28, "asymmetry": 0.06}, "O1": {"Vzz_1e21_V_per_m2": 11.9, "asymmetry": 0.63, "isotope": "17O", "quadrupole_coupling_size_MHz": 7.36, "highest_NQR_line_MHz": 2.07}, "O2": {"Vzz_1e21_V_per_m2": 8.41, "asymmetry": 0.55, "isotope": "17O", "quadrupole_coupling_size_MHz": 5.21, "highest_NQR_line_MHz": 1.48}, "O3": {"Vzz_1e21_V_per_m2": 11.6, "asymmetry": 0.83, "isotope": "17O", "quadrupole_coupling_size_MHz": 7.21, "highest_NQR_line_MHz": 1.96}}}, "structure": {"cell": {"a": 9.621, "b": 9.029, "c": 5.34, "beta": 97.7}, "sites": [["Zn", "8f", 0.1852, 0.0965, 0.301], ["Co", "4e", 0, 0.413, 0.25], ["Te", "4e", 0, 0.7626, 0.25], ["O", "8f", 0.1041, 0.251, 0.0804], ["O", "8f", 0.1093, 0.4014, 0.6266], ["O", "8f", 0.1265, 0.0939, 0.6408]], "relaxed_in": "r²SCAN+U (U = 2.3 eV on Co)", "starting_structure": "a calculated one from the Alexandria database"}, "ground_state": {"method": "r²SCAN+U", "program": "dft", "energy_above_hull_meV_per_atom": 0, "magnetic_order": "antiferromagnetic", "kind_of_order_is_decided_in_this_method": false}, "notes_on_the_results": {"notes": ["By Löwdin's projections, Co's d orbitals hold 7.24 electrons, and dxy + dx²−y² − (dxz + dyz)/2 − dz² is +0.28, with z along the axis of Vzz. These counts move charge from anions to cations, so they compare only between sites with like neighbours, and to about 0.03 electron. A positive imbalance makes Vzz more positive, but uneven p orbitals, which aren't counted, often outweigh it.", "Where the asymmetry is near 1, Vzz's sign and axis say little.", "The remaining notes are on the crystal's structure and ground state.", "The magnetic order is undecided, since the lowest states are too close to rank with confidence.", "The electrons with a U may settle in several states, and this is the lowest that a search found in this cell."]}, "run_times": {"this_property": ["r²SCAN+U single point with electric field gradients (40 atoms, 90 k-points, spin-polarised): 67 s on 16 vCPUs (AMD EPYC).", "r²SCAN+U single point (40 atoms, 90 k-points, spin-polarised): 76 s on 16 vCPUs (AMD EPYC).", "Together these used 38 vCPU-minutes."]}}